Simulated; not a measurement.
{"formula": "InNbO4", "space_group": "Pnc2", "property": "piezoelectric response", "method": {"name": "r²SCAN, from the Berry phases and stresses of strained cells, the Born charges and the vibrations at Γ, at 0 K", "program": "dft", "known_error": "In our tests of r²SCAN on three crystals like wurtzite, d₃₃ was 2 to 20% from the measured one, and a soft crystal's coefficients, or those whose electrons' and atoms' parts largely cancel, can be much further off."}, "notes": ["The coefficients are the independent ones of one domain, in Voigt's notation, with x along a and y in the plane of a and b. e is for a held strain, and d for a free crystal. Both change sign in the inverted crystal.", "The remaining notes are on the crystal's structure and ground state.", "In a wide-gap oxide of Ti, V, Nb, Ta, Mo or W, the gap in r²SCAN is typically 0 to 15% below the measured edge of absorption, by our tests."], "caution": "Some of these results are doubtful; see the notes after them.", "values": {"largest_longitudinal_e_C_per_m2": 2.09, "largest_longitudinal_d_pC_per_N": 14.1, "largest_shear_d_pC_per_N": 34.2, "size_of_hydrostatic_d_pC_per_N": 5.1, "largest_longitudinal_g_mV_m_per_N": 65.1, "largest_thickness_coupling_k2_percent": 8.9, "largest_shear_thickness_coupling_k2_percent": 23.1, "largest_clamped_film_e31f_C_per_m2": 1.94, "largest_harvesting_figure_GPa": 17.9, "e_C_per_m2": {"e15": 0.38, "e24": 2.07, "e31": 0.45, "e32": 0.59, "e33": 1.15}, "d_pC_per_N": {"d15": 6.7, "d24": 34.2, "d31": 0.0, "d32": -0.8, "d33": 5.9}, "elastic_constants_GPa": {"C11": 283, "C12": 150, "C13": 96.3, "C22": 260, "C23": 136, "C33": 214, "C44": 60.5, "C55": 56.8, "C66": 92.2}}, "structure": {"cell": {"a": 5.2, "b": 4.831, "c": 5.808}, "sites": [["In", "2a", 0, 0, 0], ["Nb", "2b", 0.5, 0, 0.3729], ["O", "4c", 0.1947, 0.2097, 0.2873], ["O", "4c", 0.3434, 0.7424, 0.5695]], "relaxed_in": "r²SCAN", "starting_structure": "a guess, made by putting other elements into a known structure and scaling its cell"}, "ground_state": {"method": "r²SCAN", "program": "dft", "energy_above_hull_meV_per_atom": 24, "magnetic_order": "none"}, "notes_on_the_results": {"notes": ["The longitudinal e is largest in size along (x, y, z) = (0.00, 0.75, 0.66), at +2.09 C/m². Of that, −0.04 comes from the electrons with the atoms held, and +2.13 from the atoms' shifts.", "A plate's most nearly longitudinal thickness vibration has a coupling k² of up to 8.9%, with the plate's normal along (x, y, z) = (0.00, 0.65, 0.76). Along it, the static permittivity with the cell held is 19.3, and the stiffness against stretching is 243 GPa. A shear thickness vibration's k² is up to 23.1%, with the normal along b. Its motion is along (x, y, z) = (0.00, 0.00, 1.00), with an e of 2.07 C/m² in size and a stiffness at zero field of 60.5 GPa. The static permittivity along that normal is 26.6.", "In a film that its substrate holds in the plane, the transverse coefficient e₃₁,f, which is the charge on its faces for a stretch in the plane, is up to 1.94 C/m² in size, with the film's normal along (x, y, z) = (0.00, 0.77, 0.63). With that normal, e₃₁,f is −1.94 C/m² for a stretch along (x, y, z) = (0.00, −0.63, 0.77), against −0.54 for one across that. Of the −1.94, −0.03 comes from the electrons with the atoms held, and −1.91 from the atoms' shifts. The harvesting figure e₃₁,f²/ε is up to 17.9 GPa, with the normal along (x, y, z) = (0.00, 0.74, 0.68), where e₃₁,f is 1.92 C/m² in size and the film's relative permittivity is 23.2.", "In size, the largest longitudinal d is 14.1 pC/N, along (x, y, z) = (0.00, 0.77, 0.64). The largest voltage coefficient g of a plate with electrodes on its faces, which is d over the free crystal's permittivity, both along its normal, is 65.1 mV m/N, along (x, y, z) = (0.00, 0.61, 0.79). The largest shear coefficient of any cut is 34.2 pC/N in size, with the field along b, and the shear in a plane that contains the field. The hydrostatic coefficient, which is the polarisation that an equal pressure on all sides gives, is 5.1 pC/N in size. For a field along the polar axis, in whichever sense gives the larger result, the least of the three principal strain coefficients is −0.8 pC/N. That is no further from zero than its error of 0.8 pC/N, so its sign isn't settled.", "The remaining notes are on the crystal's structure and ground state.", "The crystal lies 24 meV per atom above another structure of this formula, a measured one (COD 1524100) in space group P2/c."]}, "run_times": {"this_property": ["r²SCAN DFPT Γ-point phonons, permittivity and Born charges with their ground state (12 atoms, 72 k-points, further k-points of its own for the field's response): 25 s on 16 vCPUs (AMD EPYC).", "r²SCAN single point with Berry-phase polarisation, 7 runs (12 atoms, 5×5×5 k-mesh): 11 to 16 s each on 4 vCPUs (AMD EPYC), summing to 95 s.", "Together these used 13 vCPU-minutes."]}}